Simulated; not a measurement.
{"formula": "KTl2CrF6", "space_group": "Fm-3m", "property": "magnetic ground state among collinear orders", "method": {"name": "r²SCAN+U (U = 1 eV on Cr)", "program": "dft", "known_error": "On oxides and halides with a U in our tests, it told rightly whether a magnet has a net moment or is an antiferromagnet in 158 of 184, missed measured ordered moments by 0.3 μB on average, and gave an order to 10 of 11 that really have none. Its competing phases and elements may have used any of our builds. Put on one zero, their energies agreed within 0.13 meV per atom in nine of ten, but about one magnetic run in fifty ended in another state."}, "notes": ["The moments are spins alone, and a site's is that within a sphere whose radius is about 0.4 of its atom's shortest bond.", "The values with spin–orbit coupling rest on a further run, with no atom moved and the spins started along c. All the others leave it out.", "In our tests on five chlorides and bromides, the gap in r²SCAN with a U was up to 1.5 eV too narrow. We have tested no fluoride, whose gap may be several eV too narrow.", "With spin–orbit coupling a gap in r²SCAN+U is usually too narrow, so it needn't be nearer the real one than the gap without."], "caution": "Some of these results are doubtful; see the notes after them.", "values": {"magnetic_order": "ferromagnetic", "kind_of_order_is_decided_in_this_method": false, "net_moment_μB_per_formula_unit": 3.0, "magnetisation_T": 0.21, "site_moments_μB": {"Cr": 2.4}, "with_spin_orbit": {"sizes_of_spin_moments_μB": {"Cr": 2.4}, "net_spin_moment_μB_per_formula_unit": 3.0}, "without_it_on_the_same_k_points": {"sizes_of_spin_moments_μB": {"Cr": 2.4}, "net_spin_moment_μB_per_formula_unit": 3.0}, "list_of_orders": [{"order": "spins opposed in 2/3 of the Cr–Cr pairs at 6.22 Å", "energy_meV_per_magnetic_atom": -0.2}, {"order": "spins opposed in half of the Cr–Cr pairs at 6.22 Å", "energy_meV_per_magnetic_atom": -0.2}, {"order": "parallel spins", "energy_meV_per_magnetic_atom": 0}, {"order": "no moments", "energy_meV_per_magnetic_atom": 3860}]}, "structure": {"cell": {"a": 8.803}, "sites": [["K", "4a", 0, 0, 0], ["Tl", "8c", 0.25, 0.25, 0.25], ["Cr", "4b", 0.5, 0.5, 0.5], ["F", "24e", 0.2829, 0, 0]], "relaxed_in": "r²SCAN+U (U = 1 eV on Cr)", "starting_structure": "a calculated one from the Materials Project"}, "ground_state": {"method": "r²SCAN+U", "program": "dft", "energy_above_hull_meV_per_atom": 0}, "notes_on_the_results": {"notes": ["By their coarse meshes of k-points, the list's energies can be several meV off.", "The lowest orders that were compared lie within 1 meV per magnetic atom of each other, so in this method the crystal would order only below about 10 K, if at all, unless other pairs of spins couple more strongly.", "The magnetic order is undecided, since the lowest states are too close to rank with confidence. One of them has opposed spins and no net moment, and the values are for another.", "No state is clearly lower than this one, of those found from four collinear starts. The list's distances and energies, per Cr, are from rougher runs with fewer k-points, on the structure relaxed from parallel spins. With the full k-points, and relaxed only where that promised a gain, the best other state lies 0.2 meV per Cr lower. That is so slight that parallel spins are shown by convention. The gap depends on the order: in r²SCAN+U and on the same k-points, another state, with opposed spins and no net moment, has a gap that is 0.07 eV wider. In the list, the state at +3860 is a metal."]}}